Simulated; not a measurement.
{"formula": "SrMoO4", "space_group": "I4_1/a", "property": "relaxed structure and ground state", "method": {"name": "PBEsol", "program": "VASP 6.6.1", "in_general": "The crystal is relaxed with density functional theory in VASP, a plane-wave PAW code, using PBEsol, a GGA functional, with spin. DFT starts from a learned potential's guess (PET-MAD or PET-OMat) where that lies near the starting structure, and from the starting structure too where the guess goes far. A few collinear magnetic orders are tried wherever a moment survives, and the relaxation keeps the starting symmetry unless such an order lowers it. All this is at 0 K, for perfectly ordered crystals, without zero-point energy, spin–orbit coupling, a Hubbard U or long-range dispersion forces. VASP gives the energies, forces and stresses, and our own optimiser moves the atoms and the cell, with the stress corrected for the finite cutoff."}, "values": {"volume_Å3_per_atom": 14.39, "density_g_per_cm3": 4.76, "formation_energy_eV_per_atom": -2.612, "band_gap_eV": 3.71, "least_direct_gap_eV": 3.71, "magnetic_order": "none"}, "structure": {"origin_choice": 2, "cell": {"a": 5.385, "c": 11.907}, "sites": [["Sr", "4a", 0, 0.25, 0.125], ["Mo", "4b", 0, 0.25, 0.625], ["O", "16f", 0.1397, 0.0129, 0.7072]], "relaxed_in": "PBEsol", "starting_structure": "a measured one from the Crystallography Open Database", "before_relaxation": {"space_group": "I4_1/a", "origin_choice": 2, "cell": {"a": 5.395, "c": 12.026}, "sites": [["Sr", "4a", 0, 0.25, 0.125], ["Mo", "4b", 0, 0.25, 0.625], ["O", "16f", 0.1354, 0.0127, 0.7067]]}}, "measured": ["Measured at an unlisted temperature: a = 5.395 Å and c = 12.026 Å (Bernuy-Lopez et al., Chemistry of Materials, 2007; COD 4001303). The relaxed volume is 1.4% smaller. In the measured cell, the relaxed fractional coordinates put every atom within 0.03 Å of its measured place."], "notes_on_the_results": {"notes": ["Relaxed SrMoO₄: space group I4_1/a, 12 atoms in the primitive cell, 14.39 Å³ per atom, 4.76 g/cm³", "Neighbours: Sr has 8 O (4 at 2.56 and 4 at 2.59 Å) [SrO₈ triangular dodecahedron]. Mo has 4 O at 1.78 Å [MoO₄ tetrahedron]. O has 1 Mo at 1.78 Å and 2 Sr at 2.56 and 2.59 Å. The shortest Sr–Mo distance is 3.81 Å.", "Formation energy: −2.612 eV per atom, from fcc Sr (space group Fm-3m), bcc Mo (space group Im-3m) and O₂ molecules.", "Magnetism: no moments survive from a start with parallel spins.", "Band gap (PBEsol): 3.71 eV, direct, at Γ."]}, "run_times": {"this_calculation": ["VASP, PBEsol single point, 2 runs (12 atoms): 35 s (32 k-points, spin-polarised, light settings) and 38 s (128 k-points) on 16 vCPUs (AMD EPYC).", "The learned potential PET-OMat, finite-difference Hessian to precondition DFT's relaxation (12 atoms): 9 s on 4 vCPUs (AMD EPYC).", "VASP, PBEsol relaxation (12 atoms, 32 k-points, 3 steps): 45 s on 16 vCPUs (Intel Xeon).", "VASP, PBEsol single point with band energies (12 atoms, 75 k-points, bands at 52 k-points): 75 s on 16 vCPUs (Intel Xeon).", "Together these used 52 vCPU-minutes."]}}